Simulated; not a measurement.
{"formula": "Zn2PN3", "space_group": "Cmc2_1", "property": "Seebeck coefficient against doping and temperature", "of": {"carriers": "holes"}, "method": {"name": "Boltzmann equation at a constant relaxation time, on HSE06's bands with spin–orbit coupling, as our own script fitted them to its levels and r²SCAN's", "program": "The DFT code and BoltzTraP2 26.3.1", "known_error": "In our only tests with gaps over 1 eV in r²SCAN, on three oxides and TiCoSb, whose gaps reach 2.2 eV, it fell short of all 14 measured coefficients, typically by a third."}, "notes": ["BoltzTraP2 interpolated the bands from 388 k-points that symmetry leaves distinct, and misses further points near the edges by about 1 meV.", "Each mass is that of one parabolic band with as many holes and the same conductivity or Seebeck coefficient.", "The values without an axis are for grains of all orientations side by side.", "While one sign of carrier conducts, the coefficient depends on how the relaxation time changes with energy, and not on its length. The second set of values has scattering in proportion to the density of states, which in doped crystals missed measurements by more, nearly always falling short, and sometimes had the wrong sign.", "Doping only moves the Fermi level in the static crystal's bands, which is crude at 10²¹ per cm³. Phonon drag and polarons are left out, and whether the crystal can be so doped or so heated isn't calculated.", "The remaining notes are on the crystal's structure and ground state.", "The gap in r²SCAN is typically 20 to 30% too narrow, by our tests."], "structure": {"cell": {"a": 9.329, "b": 5.448, "c": 4.931}, "sites": [["Zn", "8b", 0.1649, 0.1593, 0], ["P", "4a", 0, 0.3401, 0.4871], ["N", "4a", 0, 0.3811, 0.8335], ["N", "8b", 0.1445, 0.1958, 0.4043]], "relaxed_in": "r²SCAN", "starting_structure": "a calculated one from the Materials Project"}, "values": {"net_doping_per_cm3": [1e+18, 1e+19, 1e+20, 1e+21], "seebeck_coefficient_microvolt_per_K": {"300 K": [563, 367, 189, 92], "600 K": [702, 505, 314, 158], "900 K": [774, 576, 381, 199]}, "seebeck_coefficient_with_scattering_by_density_of_states_microvolt_per_K": {"300 K": [488, 292, 113, 18], "600 K": [592, 395, 204, 65], "900 K": [668, 470, 276, 114]}, "seebeck_coefficient_by_axis_microvolt_per_K": {"a": {"300 K": [560, 364, 185, 82], "600 K": [688, 490, 298, 140], "900 K": [754, 556, 360, 179]}, "b": {"300 K": [553, 356, 176, 75], "600 K": [678, 481, 290, 140], "900 K": [754, 556, 361, 186]}, "c": {"300 K": [592, 396, 228, 123], "600 K": [760, 562, 369, 194], "900 K": [819, 620, 423, 230]}}, "conductivity_over_relaxation_time_1e18_per_ohm_m_s": {"300 K": [0.032, 0.32, 3.1, 27], "600 K": [0.028, 0.28, 2.8, 25], "900 K": [0.024, 0.24, 2.4, 22]}, "conductivity_over_relaxation_time_by_axis_1e18_per_ohm_m_s": {"a": {"300 K": [0.044, 0.44, 4.3, 34], "600 K": [0.036, 0.36, 3.5, 29], "900 K": [0.029, 0.29, 2.8, 25]}, "b": {"300 K": [0.036, 0.36, 3.5, 23], "600 K": [0.028, 0.28, 2.7, 21], "900 K": [0.022, 0.22, 2.1, 18]}, "c": {"300 K": [0.016, 0.16, 1.7, 24], "600 K": [0.021, 0.21, 2.1, 25], "900 K": [0.023, 0.23, 2.3, 24]}}, "fermi_level_below_the_valence_band_top_eV": {"300 K": [-0.1, -0.04, 0.03, 0.16], "600 K": [-0.27, -0.15, -0.03, 0.13], "900 K": [-0.48, -0.3, -0.12, 0.09]}, "conductivity_mass_in_electron_masses": {"300 K": [0.88, 0.88, 0.9, 1.0], "600 K": [1.0, 1.0, 1.0, 1.1], "900 K": [1.1, 1.2, 1.2, 1.3]}, "seebeck_mass_in_electron_masses": {"300 K": [1.7, 1.7, 1.9, 3.3], "600 K": [2.5, 2.5, 2.6, 3.3], "900 K": [2.9, 2.9, 3.0, 3.2]}, "highest_power_factor_over_relaxation_time_1e10_W_per_m_K2_s": {"300 K": 23, "600 K": 62, "900 K": 89}, "doping_at_that_power_factor_per_cm3": {"300 K": 1e+21, "600 K": 1e+21, "900 K": 1e+21}, "seebeck_coefficient_at_that_power_factor_microvolt_per_K": {"300 K": 92, "600 K": 158, "900 K": 199}, "with_a_coefficient_of_at_least_100_microvolt_per_K": {"highest_power_factor_over_relaxation_time_1e10_W_per_m_K2_s": {"300 K": 21}, "doping_at_that_power_factor_per_cm3": {"300 K": 8e+20}, "seebeck_coefficient_at_that_power_factor_microvolt_per_K": {"300 K": 100}}, "gap_of_these_bands_eV": 4.17}, "ground_state": {"method": "r²SCAN", "program": "dft", "energy_above_hull_meV_per_atom": 0, "magnetic_order": "none"}, "notes_on_the_results": {"notes": ["The bands are r²SCAN's, corrected by a fit to HSE06's own levels at 51 k-points. Near the edges the fit misses a point that is left out of it by about 2 meV, on average.", "The bands have a gap of 4.17 eV, against a gap of 3.12 eV in r²SCAN with spin–orbit coupling.", "Within 0.3 eV of their top, the valence bands have maxima at a point near k = (0, 0.67, 0) (2 valleys), at a point near k = (0, 0.02, 0.46) (2 valleys, 0.09 eV lower), at the zone-boundary point k = (0, 0, 0.5) (one valley, with one spin, 0.12 eV lower) and at a point near k = (1, 0, 0.35) (2 valleys, with one spin, 0.17 eV lower). Here k is in the reciprocal axes of the conventional cell. Valleys with a barrier of under 15 meV between them count as one. Where the coupling parts the spins, a valley that is named for a point may lie beside it.", "The highest power factor is sought among the dopings of 10¹⁷ to 10²¹ per cm³ that give the coefficient the carriers' own sign, and leave the Fermi level within 0.5 eV of the gap. At 300, 600 and 900 K it is still rising at one of those limits. At 300 K its coefficient is under 100 μV/K in size, so the carriers' own conduction of heat would leave a poor thermoelectric."]}, "run_times": {"this_property": ["r²SCAN+SOC single point with band energies, 5 runs (12 atoms, 72 k-points): from 21 s (bands at 12 k-points) to 69 s (bands at 118 k-points) on 16 vCPUs, summing to 3.5 min.", "r²SCAN+SOC single point with band energies (12 atoms, 72 k-points, bands at 6 k-points): 51 s on 4 vCPUs (Intel Xeon).", "Gaussian-process model of a hybrid's correction to the bands, 3 runs: 2 to 3 s each on 4 vCPUs (AMD EPYC), summing to 8 s.", "HSE06+SOC single point with band energies, 2 runs (12 atoms, 36 k-points, light settings): 6.8 min (bands at 17 k-points) and 7.0 min (bands at 22 k-points) on 16 vCPUs (Intel Xeon).", "BoltzTraP2, band interpolation and Boltzmann transport (12 atoms, 10 bands, 388 irreducible k-points): 9 s on 4 vCPUs (AMD EPYC).", "BoltzTraP2, band interpolation and search for valleys (12 atoms, 10 bands, 388 irreducible k-points): 6 s on 4 vCPUs (AMD EPYC).", "Together these used 4.7 vCPU-hours."]}}